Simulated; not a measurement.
{"formula": "BaTiOF4", "space_group": "Pbcm", "property": "phonon spectrum", "method": {"name": "harmonic phonons by finite displacements in r²SCAN", "program": "The DFT code for the forces and phonopy 4.13 for the interpolation, with our own scripts for the force constants and sums", "known_error": "In our tests of r²SCAN on insulators without moments, the highest optical frequency at Γ, without any longitudinal shift, was typically 1.3% from the measured one (91 crystals) and the entropy at 298 K 1.2% (62), with nine in ten within about 6 and 4%, but one soft polar mode was 30% too low."}, "notes": ["The force constants are from frozen waves at 12 distinct wavevectors, on a superlattice that is at least 11 Å across.", "The LO–TO splitting is from Born charges and ε∞ found by perturbation theory with r²SCAN.", "The optical frequencies at Γ are without the shift of the longitudinal modes.", "The sums over the modes are given whether or not the crystal survives to each temperature, and leave out anharmonicity and thermal expansion.", "An instability between the calculated wavevectors could be missed, as could a weak one to a uniform strain.", "The Debye temperature is that of a Debye spectrum with the same mean frequency, and can lie far from the usual one, which rests on the sound waves.", "The dispersion's lines are in the reciprocal axes of the conventional cell, and run from Γ up to the wave that doubles the primitive cell. A point with * is interpolated, which is least sure for the lowest branches, and can make a real mode imaginary. At ζ = 0 the longitudinal modes have their shift for that direction.", "Wavevectors q are in the reciprocal axes of the conventional cell.", "The remaining notes are on the crystal's structure and ground state.", "In a wide-gap oxide of Ti, V, Nb, Ta, Mo or W, the gap in r²SCAN is typically 0 to 15% below the measured edge of absorption, by our tests."], "values": {"has_imaginary_modes": false, "highest_frequency_cm-1": 860, "optical_frequencies_at_gamma_cm-1": [44, 52, 59, 65, 67, 74, 74, 79, 83, 88, 95, 100, 102, 107, 107, 108, 111, 111, 115, 134, 136, 137, 150, 152, 153, 158, 174, 182, 184, 184, 186, 187, 189, 204, 209, 222, 229, 245, 248, 252, 257, 261, 279, 279, 280, 288, 293, 299, 299, 323, 324, 325, 333, 344, 360, 374, 381, 391, 391, 392, 402, 403, 411, 424, 426, 466, 509, 512, 513, 513, 516, 518, 520, 549, 574, 576, 585, 585, 599, 819, 858], "highest_longitudinal_frequency_at_gamma_cm-1": 860, "frequencies_at_zone_boundary_cm-1": {"q = (0, 1/2, 0)": [28, 28, 31, 31, 63, 63, 67, 67, 72, 72, 76, 76, 91, 91, 93, 93, 107, 107, 110, 110, 115, 115, 140, 140, 152, 152, 162, 162, 169, 169, 183, 183, 187, 187, 188, 188, 206, 206, 225, 225, 247, 247, 254, 254, 267, 267, 285, 285, 293, 293, 297, 297, 324, 324, 339, 339, 360, 360, 377, 377, 391, 391, 398, 398, 406, 406, 430, 430, 510, 510, 513, 513, 518, 518, 518, 518, 575, 575, 585, 585, 598, 598, 859, 859], "q = (1/2, 0, 1/2)": [43, 43, 56, 56, 59, 59, 81, 81, 85, 85, 86, 86, 107, 107, 117, 117, 123, 123, 124, 124, 134, 134, 136, 136, 152, 152, 159, 159, 172, 172, 173, 173, 194, 194, 199, 199, 206, 206, 211, 211, 263, 263, 263, 263, 283, 283, 288, 288, 294, 294, 302, 302, 322, 322, 335, 335, 357, 357, 357, 357, 387, 387, 394, 394, 433, 433, 436, 436, 463, 463, 463, 463, 528, 528, 533, 533, 589, 589, 589, 589, 759, 759, 761, 761], "q = (1/2, 0, 0)": [46, 49, 54, 54, 68, 70, 70, 76, 78, 82, 82, 83, 88, 90, 98, 103, 110, 113, 115, 124, 127, 128, 128, 133, 142, 142, 151, 158, 162, 169, 179, 180, 181, 184, 194, 195, 202, 215, 226, 229, 231, 243, 253, 258, 258, 276, 283, 287, 290, 295, 296, 300, 324, 328, 331, 338, 341, 353, 372, 378, 394, 395, 398, 404, 405, 406, 445, 455, 474, 483, 513, 513, 514, 518, 518, 525, 541, 550, 558, 560, 666, 670, 816, 820], "q = (1/2, 1/2, 0)": [48, 48, 57, 57, 64, 64, 68, 68, 77, 77, 85, 85, 94, 94, 106, 106, 113, 113, 121, 121, 127, 127, 132, 132, 135, 135, 154, 154, 165, 165, 179, 179, 183, 183, 195, 195, 206, 206, 228, 228, 237, 237, 254, 254, 266, 266, 289, 289, 291, 291, 299, 299, 330, 330, 331, 331, 348, 348, 374, 374, 396, 396, 400, 400, 406, 406, 456, 456, 470, 470, 513, 513, 516, 516, 524, 524, 545, 545, 559, 559, 667, 667, 819, 819], "q = (1/2, 1/2, 1/2)": [48, 48, 48, 48, 71, 71, 71, 71, 86, 86, 86, 86, 111, 111, 111, 111, 124, 124, 124, 124, 135, 135, 135, 135, 156, 156, 156, 156, 172, 172, 172, 172, 197, 197, 197, 197, 209, 209, 209, 209, 264, 264, 264, 264, 285, 285, 285, 285, 297, 297, 297, 297, 329, 329, 329, 329, 357, 357, 357, 357, 390, 390, 390, 390, 435, 435, 435, 435, 463, 463, 463, 463, 530, 530, 530, 530, 590, 590, 590, 590, 760, 760, 760, 760], "q = (0, 0, 1/2)": [65, 65, 72, 72, 76, 76, 76, 76, 83, 83, 100, 100, 100, 100, 105, 105, 115, 115, 123, 123, 127, 127, 147, 147, 159, 159, 170, 170, 170, 170, 179, 179, 196, 196, 200, 200, 204, 204, 212, 212, 264, 264, 267, 267, 281, 281, 286, 286, 292, 292, 292, 292, 319, 319, 339, 339, 359, 359, 361, 361, 393, 393, 395, 395, 409, 409, 424, 424, 473, 473, 488, 488, 526, 526, 533, 533, 571, 571, 595, 595, 770, 770, 788, 788], "q = (0, 1/2, 1/2)": [70, 70, 70, 70, 73, 73, 73, 73, 91, 91, 91, 91, 103, 103, 103, 103, 120, 120, 120, 120, 136, 136, 136, 136, 165, 165, 165, 165, 176, 176, 176, 176, 197, 197, 197, 197, 208, 208, 208, 208, 264, 264, 264, 264, 284, 284, 284, 284, 292, 292, 292, 292, 331, 331, 331, 331, 360, 360, 360, 360, 394, 394, 394, 394, 416, 416, 416, 416, 478, 478, 478, 478, 531, 531, 531, 531, 584, 584, 584, 584, 779, 779, 779, 779]}, "dispersion_cm-1": {"(ζ, 0, 0)": {"ζ = 0": [0, 0, 0, 44, 52, 59, 65, 67, 74, 74, 79, 83, 88, 95, 101, 107, 107, 108, 111, 111, 114, 134, 135, 136, 137, 150, 152, 158, 174, 177, 182, 184, 184, 187, 189, 192, 204, 209, 222, 229, 245, 252, 253, 257, 261, 279, 279, 280, 288, 297, 299, 299, 323, 324, 325, 333, 344, 362, 374, 381, 391, 391, 392, 402, 403, 411, 426, 428, 466, 509, 513, 513, 516, 518, 520, 533, 549, 574, 576, 585, 599, 680, 819, 858], "ζ = 1/4": [33, 39, 51, 55, 56, 59, 66, 67, 75, 78, 80, 82, 94, 94, 97, 105, 107, 108, 110, 119, 126, 127, 128, 130, 144, 148, 151, 160, 168, 172, 181, 182, 184, 187, 195, 199, 202, 205, 222, 232, 238, 249, 252, 258, 259, 278, 282, 284, 291, 295, 297, 298, 324, 326, 328, 336, 343, 355, 373, 379, 389, 393, 396, 403, 403, 410, 436, 441, 461, 513, 513, 514, 515, 517, 519, 533, 545, 553, 561, 575, 638, 678, 817, 838], "ζ = 1/2": [46, 49, 54, 54, 68, 70, 70, 76, 78, 82, 82, 83, 88, 90, 98, 103, 110, 113, 115, 124, 127, 128, 128, 133, 142, 142, 151, 158, 162, 169, 179, 180, 181, 184, 194, 195, 202, 215, 226, 229, 231, 243, 253, 258, 258, 276, 283, 287, 290, 295, 296, 300, 324, 328, 331, 338, 341, 353, 372, 378, 394, 395, 398, 404, 405, 406, 445, 455, 474, 483, 513, 513, 514, 518, 518, 525, 541, 550, 558, 560, 666, 670, 816, 820]}, "(0, ζ, 0)": {"ζ = 0": [0, 0, 0, 44, 52, 59, 65, 67, 74, 74, 79, 83, 88, 95, 101, 102, 107, 107, 111, 111, 115, 118, 134, 136, 150, 152, 153, 158, 173, 174, 184, 184, 186, 186, 187, 189, 204, 209, 223, 229, 245, 248, 252, 257, 261, 279, 280, 284, 288, 293, 299, 299, 323, 324, 333, 344, 359, 360, 374, 381, 391, 391, 392, 402, 403, 411, 424, 434, 509, 512, 513, 513, 516, 516, 518, 520, 574, 576, 585, 585, 598, 599, 858, 860], "ζ = 1/4*": [14, 16, 32, 39, 44, 63, 67, 70, 71, 74, 77, 85, 89, 89, 97, 99, 105, 108, 109, 110, 113, 117, 136, 147, 148, 151, 153, 163, 170, 173, 183, 184, 186, 187, 188, 189, 204, 208, 223, 228, 246, 248, 252, 256, 263, 273, 284, 287, 287, 295, 298, 299, 323, 324, 335, 342, 359, 360, 374, 379, 391, 391, 394, 401, 404, 409, 426, 433, 509, 511, 513, 513, 516, 517, 518, 519, 574, 575, 585, 585, 598, 599, 859, 860], "ζ = 1/2": [28, 28, 31, 31, 63, 63, 67, 67, 72, 72, 76, 76, 91, 91, 93, 93, 107, 107, 110, 110, 115, 115, 140, 140, 152, 152, 162, 162, 169, 169, 183, 183, 187, 187, 188, 188, 206, 206, 225, 225, 247, 247, 254, 254, 267, 267, 285, 285, 293, 293, 297, 297, 324, 324, 339, 339, 360, 360, 377, 377, 391, 391, 398, 398, 406, 406, 430, 430, 510, 510, 513, 513, 518, 518, 518, 518, 575, 575, 585, 585, 598, 598, 859, 859]}, "(0, 0, ζ)": {"ζ = 0": [0, 0, 0, 44, 52, 59, 65, 67, 74, 79, 83, 87, 93, 95, 101, 102, 107, 107, 108, 111, 111, 115, 134, 136, 137, 150, 153, 156, 158, 174, 182, 184, 184, 186, 187, 192, 204, 209, 222, 229, 245, 248, 257, 259, 261, 279, 279, 288, 293, 299, 299, 323, 324, 325, 333, 344, 351, 360, 374, 391, 391, 392, 402, 403, 411, 412, 424, 426, 466, 509, 512, 513, 516, 518, 520, 549, 574, 576, 585, 585, 599, 759, 819, 858], "ζ = 1/4*": [39, 41, 53, 62, 63, 69, 74, 79, 84, 86, 93, 94, 98, 102, 105, 107, 109, 111, 112, 116, 123, 129, 130, 135, 141, 150, 155, 163, 171, 177, 178, 185, 187, 191, 199, 202, 206, 208, 213, 220, 236, 240, 266, 270, 270, 272, 285, 287, 294, 295, 310, 320, 320, 327, 332, 342, 354, 360, 375, 375, 380, 396, 398, 404, 405, 413, 419, 424, 467, 476, 485, 514, 527, 530, 531, 544, 561, 578, 584, 613, 685, 772, 807, 819], "ζ = 1/2": [65, 65, 72, 72, 76, 76, 76, 76, 83, 83, 100, 100, 100, 100, 105, 105, 115, 115, 123, 123, 127, 127, 147, 147, 159, 159, 170, 170, 170, 170, 179, 179, 196, 196, 200, 200, 204, 204, 212, 212, 264, 264, 267, 267, 281, 281, 286, 286, 292, 292, 292, 292, 319, 319, 339, 339, 359, 359, 361, 361, 393, 393, 395, 395, 409, 409, 424, 424, 473, 473, 488, 488, 526, 526, 533, 533, 571, 571, 595, 595, 770, 770, 788, 788]}}, "density_of_states": {"bin_width_cm-1": 50, "percent_of_modes": [2, 14, 15, 12, 7, 11, 7, 8, 6, 4, 6, 4, 1, 1, 1, 1, 1, 0]}, "mean_frequency_cm-1": 285, "mean_frequency_by_element_cm-1": {"Ba": 90, "Ti": 351, "O": 440, "F": 278}, "debye_temperature_of_the_mean_frequency_K": 546, "widest_gap_cm-1": 0, "zero_point_energy_meV_per_atom": 52.9, "vibrational_free_energy_meV_per_atom": {"50 K": 53, "100 K": 50, "200 K": 36, "298 K": 14, "600 K": -92, "1000 K": -290}, "vibrational_entropy_J_per_K_mol_atoms": {"50 K": 2.6, "100 K": 7.9, "200 K": 17.7, "298 K": 25.4, "600 K": 41.1, "1000 K": 53.4}, "isochoric_heat_capacity_J_per_K_mol_atoms": {"50 K": 4.9, "100 K": 10.7, "200 K": 17.6, "298 K": 20.7, "600 K": 23.7, "1000 K": 24.5}, "isochoric_specific_heat_at_298_K_J_per_g_K": 0.523, "mean_on_site_force_constant_N_per_m": {"Ba": 85, "Ti": 450, "O": 229, "F": 110}, "rms_displacement_along_one_axis_at_298_K_Å": {"Ba": 0.104, "Ti": 0.083, "O": 0.101, "F": 0.125}, "rms_displacement_along_one_axis_at_0_K_Å": {"Ba": 0.04, "Ti": 0.04, "O": 0.059, "F": 0.067}, "rms_displacement_by_axis_at_298_K_Å": {"Ba": {"a": 0.111, "b": 0.095, "c": 0.104}, "Ti": {"a": 0.095, "b": 0.077, "c": 0.076}, "O": {"a": 0.106, "b": 0.106, "c": 0.09}, "F": {"a": 0.133, "b": 0.113, "c": 0.127}}}, "structure": {"cell": {"a": 5.152, "b": 13.741, "c": 5.532}, "sites": [["Ba", "4d", 0.2415, 0.0932, 0.25], ["Ti", "4d", 0.186, 0.8232, 0.25], ["O", "4c", 0.9533, 0.25, 0], ["F", "4d", 0.1023, 0.4134, 0.25], ["F", "4d", 0.4905, 0.2647, 0.25], ["F", "8e", 0.3188, 0.5816, 0.5126]], "relaxed_in": "r²SCAN", "starting_structure": "a measured one from the Crystallography Open Database"}, "ground_state": {"method": "r²SCAN", "program": "dft", "energy_above_hull_meV_per_atom": 0, "magnetic_order": "none"}, "notes_on_the_results": {"notes": ["The zone's boundary is listed only where a wave doubles the cell. The softest mode there has 51% of its kinetic energy on Ba, 26% on F and 17% on Ti, and moves the atoms mostly along a.", "The spectrum has no gap wider than 6 cm⁻¹."]}, "run_times": {"this_property": ["r²SCAN single point (28 atoms, 32 k-points): 41 s on 4 vCPUs (AMD EPYC).", "r²SCAN single point, 109 runs: from 9 s (28 atoms, 32 k-points) to 55 s (56 atoms, 16 k-points) on 16 vCPUs, summing to 42 min.", "r²SCAN single point, 48 runs (112 atoms): from 42 s (8 k-points) to 64 s (2×2×2 k-mesh) on 16 vCPUs (AMD EPYC), summing to 42 min.", "r²SCAN DFPT permittivity and Born charges with their ground state (28 atoms, 24 k-points, further k-points of its own for the field's response): 29 s on 16 vCPUs (AMD EPYC).", "phonopy, phonon spectrum and thermal properties from given force constants (28 atoms): 5 s on 4 vCPUs (AMD EPYC).", "phonopy, phonon density of states from given force constants (28 atoms): 3 s on 4 vCPUs (AMD EPYC).", "phonopy, phonon dispersion from given force constants (28 atoms): 2 s on 4 vCPUs (AMD EPYC).", "Together these used 23 vCPU-hours."]}}